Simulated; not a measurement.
{"formula": "C12H10FN3O", "space_group": "P2_1", "property": "electric field gradients and quadrupole couplings", "method": {"name": "r²SCAN+rVV10", "program": "dft", "known_error": "In our tests on 74 crystals, 83 quadrupole couplings of various elements lay typically 10% from the measured ones, and within 25% four times in five, though small ones can be far off."}, "notes": ["The gradients are for atoms at rest. Vzz is the tensor's principal value of largest size. A coupling is the size of eQVzz/h, for the isotope's tabulated quadrupole moment Q (Stone, IAEA, INDC(NDS)-0833, 2021). A site's number counts its element's sites in the structure's order.", "Our tests had no ²H, and no ¹⁴N in a molecule. Where water or a CH₃, NH₃ or NH₄ group turns, a measured coupling is an average, and can be far smaller.", "The remaining notes are on the crystal's structure and ground state.", "In a crystal of molecules, the gap in r²SCAN+rVV10 was typically 35 to 45% narrower than by G₀W₀ in our tests."], "caution": "Some of these results are doubtful; see the notes after them.", "values": {"sites": {"C1": {"Vzz_1e21_V_per_m2": 2.81, "asymmetry": 0.28}, "C2": {"Vzz_1e21_V_per_m2": 2.99, "asymmetry": 0.09}, "C3": {"Vzz_1e21_V_per_m2": 3.06, "asymmetry": 0.05}, "C4": {"Vzz_1e21_V_per_m2": -3.1, "asymmetry": 0.44}, "C5": {"Vzz_1e21_V_per_m2": 2.96, "asymmetry": 0.1}, "C6": {"Vzz_1e21_V_per_m2": 2.64, "asymmetry": 0.31}, "C7": {"Vzz_1e21_V_per_m2": 2.5, "asymmetry": 0.3}, "C8": {"Vzz_1e21_V_per_m2": -2.81, "asymmetry": 0.07}, "C9": {"Vzz_1e21_V_per_m2": 2.32, "asymmetry": 0.18}, "C10": {"Vzz_1e21_V_per_m2": 4.25, "asymmetry": 0.97}, "C11": {"Vzz_1e21_V_per_m2": 2.37, "asymmetry": 0.19}, "C12": {"Vzz_1e21_V_per_m2": 2.18, "asymmetry": 0.2}, "H1": {"Vzz_1e21_V_per_m2": 2.86, "asymmetry": 0.06, "isotope": "2H", "quadrupole_coupling_size_MHz": 0.198, "highest_NQR_line_MHz": 0.152}, "H2": {"Vzz_1e21_V_per_m2": 2.93, "asymmetry": 0.06, "isotope": "2H", "quadrupole_coupling_size_MHz": 0.202, "highest_NQR_line_MHz": 0.155}, "H3": {"Vzz_1e21_V_per_m2": 2.85, "asymmetry": 0.06, "isotope": "2H", "quadrupole_coupling_size_MHz": 0.197, "highest_NQR_line_MHz": 0.15}, "H4": {"Vzz_1e21_V_per_m2": 2.82, "asymmetry": 0.18, "isotope": "2H", "quadrupole_coupling_size_MHz": 0.195, "highest_NQR_line_MHz": 0.155}, "H5": {"Vzz_1e21_V_per_m2": 2.76, "asymmetry": 0.08, "isotope": "2H", "quadrupole_coupling_size_MHz": 0.19, "highest_NQR_line_MHz": 0.147}, "H6": {"Vzz_1e21_V_per_m2": 2.91, "asymmetry": 0.07, "isotope": "2H", "quadrupole_coupling_size_MHz": 0.201, "highest_NQR_line_MHz": 0.155}, "H7": {"Vzz_1e21_V_per_m2": 2.9, "asymmetry": 0.05, "isotope": "2H", "quadrupole_coupling_size_MHz": 0.201, "highest_NQR_line_MHz": 0.153}, "H8": {"Vzz_1e21_V_per_m2": 2.9, "asymmetry": 0.07, "isotope": "2H", "quadrupole_coupling_size_MHz": 0.2, "highest_NQR_line_MHz": 0.154}, "H9": {"Vzz_1e21_V_per_m2": 2.88, "asymmetry": 0.06, "isotope": "2H", "quadrupole_coupling_size_MHz": 0.199, "highest_NQR_line_MHz": 0.152}, "H10": {"Vzz_1e21_V_per_m2": 2.92, "asymmetry": 0.07, "isotope": "2H", "quadrupole_coupling_size_MHz": 0.202, "highest_NQR_line_MHz": 0.155}, "O": {"Vzz_1e21_V_per_m2": 23.8, "asymmetry": 0.5, "isotope": "17O", "quadrupole_coupling_size_MHz": 14.7, "highest_NQR_line_MHz": 4.23}, "N1": {"Vzz_1e21_V_per_m2": -5.57, "asymmetry": 0.77, "Vzz_axis": "at 89° to its shortest bond (to N)", "isotope": "14N", "quadrupole_coupling_size_MHz": 2.75, "highest_NQR_line_MHz": 2.59}, "N2": {"Vzz_1e21_V_per_m2": -7.82, "asymmetry": 0.78, "Vzz_axis": "at 88° to the line to its nearest atom, an H", "isotope": "14N", "quadrupole_coupling_size_MHz": 3.87, "highest_NQR_line_MHz": 3.66}, "N3": {"Vzz_1e21_V_per_m2": -8.49, "asymmetry": 0.84, "Vzz_axis": "at 56° to its shortest bond (to N)", "isotope": "14N", "quadrupole_coupling_size_MHz": 4.2, "highest_NQR_line_MHz": 4.03}, "F": {"Vzz_1e21_V_per_m2": 27.6, "asymmetry": 0.16}}}, "structure": {"cell": {"a": 9.495, "b": 5.297, "c": 10.812, "beta": 109.32}, "sites": [["C", "2a", 0.0156, 0, 0.2619], ["C", "2a", 0.0211, 0.8023, 0.179], ["C", "2a", 0.0914, 0.2726, 0.941], ["C", "2a", 0.1047, 0.6658, 0.7765], ["C", "2a", 0.2112, 0.4401, 0.9776], ["C", "2a", 0.2191, 0.6374, 0.8961], ["C", "2a", 0.3266, 0.5474, 0.5697], ["C", "2a", 0.3417, 0.3431, 0.655], ["C", "2a", 0.4064, 0.9713, 0.2252], ["C", "2a", 0.4242, 0.1724, 0.3109], ["C", "2a", 0.4444, 0.7135, 0.5869], ["C", "2a", 0.4757, 0.3054, 0.7576], ["H", "2a", 0.0849, 0.12, 1.0056], ["H", "2a", 0.1017, 0.0259, 0.3557], ["H", "2a", 0.1133, 0.67, 0.209], ["H", "2a", 0.1233, 0.2057, 0.5579], ["H", "2a", 0.2221, 0.5747, 0.4907], ["H", "2a", 0.299, 0.4171, 0.071], ["H", "2a", 0.312, 0.7677, 0.9233], ["H", "2a", 0.3014, 0.9441, 0.147], ["H", "2a", 0.435, 0.8729, 0.522], ["H", "2a", 0.4863, 0.1466, 0.823], ["O", "2a", 0.0004, 0.4022, 0.4167], ["N", "2a", 0.1095, 0.865, 0.6888], ["N", "2a", 0.2212, 0.18, 0.6346], ["N", "2a", 0.2276, 0.0023, 0.7212], ["F", "2a", 0.3087, 0.334, 0.2937]], "relaxed_in": "r²SCAN+rVV10", "starting_structure": "a measured one from the Crystallography Open Database"}, "ground_state": {"method": "r²SCAN+rVV10", "program": "dft", "energy_above_hull_meV_per_atom": 362, "magnetic_order": "none"}, "notes_on_the_results": {"notes": ["By Löwdin's projections, N1's p orbital along the axis of Vzz holds 1.35 electrons, and the two across it 1.07 each on average; N2's p orbital along the axis of Vzz holds 1.56 electrons, and the two across it 1.18 each on average; N3's p orbital along the axis of Vzz holds 1.48 electrons, and the two across it 1.07 each on average. These counts move charge from anions to cations, so they compare only between sites with like neighbours, and to about 0.03 electron. In our tests such counts followed large changes of a gradient, but not always those of about 10%.", "Where the asymmetry is near 1, Vzz's sign and axis say little."]}, "run_times": {"this_property": ["r²SCAN+rVV10 single point with electric field gradients (54 atoms, 80 k-points): 27 s on 16 vCPUs (Intel Xeon).", "r²SCAN+rVV10 single point (54 atoms, 80 k-points): 31 s on 16 vCPUs (AMD EPYC).", "Together these used 15 vCPU-minutes."]}}